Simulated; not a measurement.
{"formula": "La4RhAsTe2", "space_group": "P2/m", "property": "plasma frequency and Fermi velocity", "method": {"name": "r²SCAN+rVV10", "program": "The DFT code and BoltzTraP2 26.3.1", "known_error": "In our tests on 28 metals, its plasma frequencies missed the measured ones by 13% in the median and were mostly too high, most of all in the magnets Fe and FeSn, at 1.7 and 2.6 times the measured."}, "notes": ["BoltzTraP2 interpolated the bands from 1664 irreducible k-points. The sums over the Fermi surface are at 300 K, without spin–orbit coupling. The plasma frequency is Drude's, unscreened. All electrons are taken to have one mean free path λ, which isn't calculated. Correlations that make electrons heavier are left out.", "These are the figures of the magnetic order that is given, and can change much with that order."], "caution": "The crystal's structure or ground state is in some doubt; see the notes after the results.", "structure": {"cell": {"a": 7.603, "b": 4.369, "c": 7.851, "beta": 107.44}, "sites": [["La", "2m", 0.2412, 0, 0.7894], ["La", "2n", 0.2389, 0.5, 0.2211], ["Rh", "1a", 0, 0, 0], ["As", "1e", 0.5, 0.5, 0], ["Te", "1f", 0, 0.5, 0.5], ["Te", "1g", 0.5, 0, 0.5]], "relaxed_in": "r²SCAN+rVV10", "starting_structure": "a calculated one from the Alexandria database"}, "values": {"plasma_frequency_eV": 1.97, "rms_fermi_velocity_1e5_m_per_s": 2.54, "resistivity_times_mean_free_path_1e-16_ohm_m2": 35.0, "lowest_plasma_frequency_eV": 1.48, "highest_plasma_frequency_eV": 2.32, "resistivity_times_mean_free_path_along_best_axis_1e-16_ohm_m2": 25.0, "resistivity_times_mean_free_path_along_worst_axis_1e-16_ohm_m2": 52.6, "spin_polarisation_of_current_percent": 1}, "ground_state": {"method": "r²SCAN+rVV10", "program": "dft", "energy_above_hull_meV_per_atom": 64, "magnetic_order": "ferromagnetic", "kind_of_order_is_decided_in_this_method": false}, "notes_on_the_results": {"notes": ["The plasma frequency is 2.32 eV along b, 2.01 at 10° from [101] and 1.48 at 8° from [10−1], with a root mean square of 1.97.", "The resistivity times λ is 25.0 × 10⁻¹⁶ Ω m² along b, 37.4 at 20° from the normal to the bc plane and 52.6 at 20° from c, with a harmonic mean of 35.0.", "The mean plasma frequency is 1.40 eV for the majority spin and 1.39 eV for the minority spin, which add in squares. In these sums the two spins have 0.41 and 0.31 states per eV and atom, with root-mean-square velocities of 2.37 and 2.74 × 10⁵ m/s. With one relaxation time, the current's spin polarisation is 1%, in favour of the majority spin.", "The remaining notes are on the crystal's structure and ground state.", "The magnetic order is undecided, since a rougher run with opposed spins, which are slight within the atomic spheres, ended near or below parallel spins and wasn't followed up. DFT often gives a metal weak moments that the real one lacks, so this one's may not be real."]}, "run_times": {"this_property": ["r²SCAN+rVV10 single point with band energies, 8 runs (8 atoms, 384 k-points, spin-polarised): from 32 s (bands at 88 k-points) to 74 s (bands at 832 k-points) on 16 vCPUs (AMD EPYC), summing to 7.7 min.", "BoltzTraP2, band interpolation and Boltzmann transport, 4 runs (8 atoms): from 3 s (7 bands, 88 irreducible k-points) to 16 s (8 bands, 1,664 irreducible k-points) on 4 vCPUs (AMD EPYC), summing to 29 s.", "Together these used 2.1 vCPU-hours."]}}